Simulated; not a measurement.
{"formula": "Tl2Al2Sb2O7", "space_group": "P-3m1", "property": "elastic stiffness", "method": {"name": "r²SCAN, from the stresses under strains of about 1% with the atoms relaxed, at 0 K", "program": "dft", "known_error": "In our tests of r²SCAN on semiconductors and insulators without moments, the bulk modulus was typically 6% from the measured one (167 crystals), and the shear modulus 4%, mostly too high (57)."}, "notes": ["The constants are the independent ones, in Voigt's notation, with x along a and y in the plane of a and b.", "The first three moduli are a polycrystal's, as Hill's means of Reuss's and Voigt's bounds, and they give the sound speeds and the Debye temperature. The hydrostatic bulk modulus is a single crystal's, in the limit of zero pressure. The minimum conductivity is Cahill's estimate of what vibrations alone would carry in the same solid fully disordered, at high temperature, and isn't the crystal's.", "An elastically stable crystal can still have unstable vibrations.", "The values leave out spin–orbit coupling.", "The remaining notes are on the crystal's structure and ground state.", "The gap in r²SCAN is typically 20 to 30% too narrow, by our tests."], "caution": "Some of these results are doubtful; see the notes after them.", "values": {"bulk_modulus_GPa": 51.2, "shear_modulus_GPa": 21.8, "young_modulus_GPa": 57.3, "poisson_ratio": 0.31, "elastically_stable": true, "elastic_constants_GPa": {"C11": 142, "C12": 62.1, "C13": 22.1, "C33": 48.5, "C44": 9.8, "C14": -1.9}, "density_g_per_cm3": 5.82, "hydrostatic_bulk_modulus_GPa": 41.9, "bulk_modulus_bounds_GPa": [41.9, 60.5], "shear_modulus_bounds_GPa": [16.7, 26.9], "universal_anisotropy_index": 3.5, "bulk_over_shear_modulus": 2.35, "young_moduli_along_x_y_z_GPa": [110, 110, 43.7], "linear_compressibilities_along_x_y_z_per_TPa": [2.96, 2.96, 17.9], "longitudinal_sound_speed_km_per_s": 3.72, "transverse_sound_speed_km_per_s": 1.94, "mean_sound_speed_km_per_s": 2.17, "debye_temperature_K": 246, "minimum_lattice_thermal_conductivity_W_per_m_K": 0.62}, "structure": {"cell": {"a": 5.686, "c": 8.345}, "sites": [["Tl", "2d", "1/3", "2/3", 0.4082], ["Al", "2c", 0, 0, 0.205], ["Sb", "2d", "1/3", "2/3", 0.8481], ["O", "1a", 0, 0, 0], ["O", "6i", 0.168, 0.832, 0.7193]], "relaxed_in": "r²SCAN", "starting_structure": "a calculated one, made by putting other elements into a structure from the Materials Project or the Crystallography Open Database and relaxing it with the learned potential PET-OMat"}, "ground_state": {"method": "r²SCAN", "program": "dft", "energy_above_hull_meV_per_atom": 12, "magnetic_order": "none"}, "notes_on_the_results": {"notes": ["The crystal is so anisotropic that its polycrystal's moduli are only a rough guide."]}, "run_times": {"this_property": ["r²SCAN relaxation in a fixed cell for the elastic constants, 5 runs (13 atoms, 100 k-points): from 5 s (1 step) to 39 s (4 steps) on 16 vCPUs (Intel Xeon), summing to 95 s."]}}